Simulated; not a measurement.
{"formula": "SnTe", "space_group": "Pm-3m", "property": "surface energy and work function", "of": {"face": "(1 1 1)", "termination": "half a plane of Sn, with Te at 1.11 Å beneath it as cut"}, "method": {"name": "r²SCAN+rVV10 on a slab", "program": "dft", "known_error": "In our r²SCAN tests, work functions were 0.2 eV too low on average and up to 0.7 (37 faces of 16 crystals), and five elements' mean surface energies within 21% of measurement; compounds' are untested."}, "notes": ["The surface stress is rough: in our test on one face of a metal, it went from 0.8 to 1.9 N/m with the mesh and the thickness.", "The cut leaves half of one plane on each side, and a face that ends in a whole plane can have very different values.", "The cut breaks 23.3 Sn–Te (3.34 Å) bonds per nm², for the two new faces together.", "The slab is bare and stoichiometric. A learned potential (PET-OMat) chose its cut and starting positions, from which r²SCAN+rVV10 relaxed it, with its middle held. A reconstruction may have been missed, and no other thickness was tried.", "The values leave out spin–orbit coupling.", "The remaining notes are on the crystal's structure and ground state.", "A real form can lie above another if it is made at high pressure or temperature. DFT can also misrank two forms, as r²SCAN puts rutile above anatase, and hcp Co above bcc."], "caution": "Some of these results are doubtful; see the notes after them.", "structure": {"cell": {"a": 3.855}, "sites": [["Sn", "1a", 0, 0, 0], ["Te", "1b", 0.5, 0.5, 0.5]], "relaxed_in": "r²SCAN+rVV10", "starting_structure": "a calculated one from the Materials Project", "slab": {"atoms": 28, "thickness_A": 15.6, "surface_cell": {"a": 5.45, "b": 9.44, "gamma": 90.0}}}, "values": {"surface_energy_J_per_m2": null, "work_function_eV": 4.7, "tensile_surface_stress_averaged_over_directions_N_per_m": 0.7, "outer_atoms_move_out_from_slab_middle_A": {"Sn": -0.19}}, "measured": ["Measured on SnTe (cubic, Fm-3m): work function 5.4 eV (298 K)."], "ground_state": {"method": "r²SCAN+rVV10", "program": "dft", "energy_above_hull_meV_per_atom": 286, "magnetic_order": "none"}, "notes_on_the_results": {"notes": ["Relaxed in a learned potential, the crystal would itself distort in this face's cell. That may have lowered the surface energy by up to 0.07 J/m², so it isn't given as a value. The slab's free planes may have distorted too, so its other values are less sure.", "Relaxing moves Te atoms by up to 2.1 Å, so the values are of a face that has rearranged, and may no longer end as it was cut.", "The atoms of so soft a crystal can stay where the learned potential left them, with forces under the limit, so the outer atoms' moves are unsure.", "The remaining notes are on the crystal's structure and ground state.", "The crystal lies 286 meV per atom above another structure of this formula, a measured one (COD 4031692) in space group Fm-3m."]}, "run_times": {"this_property": ["The learned potential PET-OMat, first guess at the structure, which DFT may not use (2 atoms): 8 s on 4 vCPUs (AMD EPYC).", "The learned potential PET-OMat, screening and relaxations of candidate slabs, 3 runs (at most 112 atoms): from 28 s (1 face) to 2.1 min (8 faces) on 16 vCPUs (AMD EPYC), summing to 3.4 min.", "r²SCAN+rVV10 relaxation in a fixed cell, 4 runs (cell with vacuum): from 16 s (12 atoms, 70 k-points, 5 steps) to 88 s (28 atoms, 28 k-points, 10 steps) on 16 vCPUs (AMD EPYC), summing to 3.4 min.", "r²SCAN+rVV10 relaxation in a fixed cell (16 atoms, 49 k-points, cell with vacuum, 5 steps): 32 s on 4 vCPUs (Intel Xeon 6975P-C).", "r²SCAN+rVV10 single point, 5 runs: from 17 s (4 atoms, 1,700 k-points) to 2.6 min (28 atoms, 60 k-points, cell with vacuum) on 4 vCPUs, summing to 4.7 min.", "r²SCAN+rVV10 single point, 3 runs (cell with vacuum): from 14 s (12 atoms, 150 k-points) to 45 s (28 atoms, 60 k-points) on 16 vCPUs (AMD EPYC), summing to 74 s.", "Together these used 2.5 vCPU-hours.", "These runs were for 5 cuts of its faces together."]}}